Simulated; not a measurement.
{"formula": "MgZrN2", "space_group": "R-3m", "property": "Seebeck coefficient against doping and temperature", "of": {"carriers": "holes"}, "method": {"name": "Boltzmann equation at a constant relaxation time, on r²SCAN's bands with spin–orbit coupling", "program": "The DFT code and BoltzTraP2 26.3.1", "known_error": "In our only tests with gaps over 1 eV in r²SCAN, on three oxides and TiCoSb, whose gaps reach 2.2 eV, it fell short of all 14 measured coefficients, typically by a third."}, "notes": ["BoltzTraP2 interpolated the bands from 402 k-points that symmetry leaves distinct, and misses further points near the edges by about 2 meV.", "Each mass is that of one parabolic band with as many holes and the same conductivity or Seebeck coefficient.", "The values without an axis are for grains of all orientations side by side.", "While one sign of carrier conducts, the coefficient depends on how the relaxation time changes with energy, and not on its length. The second set of values has scattering in proportion to the density of states, which in doped crystals missed measurements by more, nearly always falling short, and sometimes had the wrong sign.", "Doping only moves the Fermi level in the static crystal's bands, which is crude at 10²¹ per cm³. Phonon drag and polarons are left out, and whether the crystal can be so doped or so heated isn't calculated.", "The remaining notes are on the crystal's structure and ground state.", "The gap in r²SCAN is typically 20 to 30% too narrow, by our tests."], "caution": "Some of these results are doubtful; see the notes after them.", "structure": {"cell": {"a": 3.214, "c": 15.383}, "sites": [["Mg", "3a", 0, 0, 0], ["Zr", "3b", 0, 0, 0.5], ["N", "6c", 0, 0, 0.2461]], "relaxed_in": "r²SCAN", "starting_structure": "a calculated one from the Alexandria database"}, "values": {"net_doping_per_cm3": [1e+18, 1e+19, 1e+20, 1e+21], "seebeck_coefficient_microvolt_per_K": {"300 K": [636, 439, 247, 82], "600 K": [721, 523, 326, 142], "900 K": [768, 574, 376, 188]}, "seebeck_coefficient_with_scattering_by_density_of_states_microvolt_per_K": {"300 K": [514, 321, 168, 66], "600 K": [661, 464, 274, 110], "900 K": [703, 521, 326, 142]}, "seebeck_coefficient_by_axis_microvolt_per_K": {"a": {"300 K": [623, 427, 241, 92], "600 K": [729, 531, 336, 157], "900 K": [783, 590, 392, 205]}, "c": {"300 K": [653, 454, 255, 69], "600 K": [710, 512, 313, 121], "900 K": [746, 551, 353, 160]}}, "conductivity_over_relaxation_time_1e18_per_ohm_m_s": {"300 K": [0.028, 0.28, 2.7, 25], "600 K": [0.026, 0.26, 2.6, 25], "900 K": [0.025, 0.25, 2.5, 25]}, "conductivity_over_relaxation_time_by_axis_1e18_per_ohm_m_s": {"a": {"300 K": [0.024, 0.24, 2.2, 21], "600 K": [0.022, 0.22, 2.2, 22], "900 K": [0.022, 0.22, 2.2, 23]}, "c": {"300 K": [0.036, 0.37, 3.7, 34], "600 K": [0.034, 0.34, 3.4, 31], "900 K": [0.03, 0.3, 3.0, 28]}}, "undoped_seebeck_coefficient_microvolt_per_K": {"900 K": -391}, "undoped_seebeck_coefficient_with_scattering_by_density_of_states_microvolt_per_K": {"900 K": -743}, "undoped_seebeck_coefficient_by_axis_microvolt_per_K": {"a": {"900 K": -444}, "c": {"900 K": -289}}, "undoped_conductivity_over_relaxation_time_1e18_per_ohm_m_s": {"900 K": 0.0025}, "undoped_conductivity_over_relaxation_time_by_axis_1e18_per_ohm_m_s": {"a": {"900 K": 0.0025}, "c": {"900 K": 0.0025}}, "undoped_carriers_of_each_sign_per_cm3": {"900 K": 2.7e+16}, "fermi_level_below_the_valence_band_top_eV": {"300 K": [-0.11, -0.05, 0.01, 0.13], "600 K": [-0.29, -0.17, -0.05, 0.11], "900 K": [-0.49, -0.31, -0.13, 0.08]}, "conductivity_mass_in_electron_masses": {"300 K": [1.0, 1.0, 1.0, 1.1], "600 K": [1.1, 1.1, 1.1, 1.1], "900 K": [1.1, 1.1, 1.1, 1.1]}, "seebeck_mass_in_electron_masses": {"300 K": [3.0, 3.0, 3.1, 2.9], "600 K": [2.9, 2.9, 2.9, 2.8], "900 K": [2.9, 2.9, 2.9, 2.9]}, "highest_power_factor_over_relaxation_time_1e10_W_per_m_K2_s": {"300 K": 20, "600 K": 50, "900 K": 87}, "doping_at_that_power_factor_per_cm3": {"300 K": 3e+20, "600 K": 1e+21, "900 K": 1e+21}, "seebeck_coefficient_at_that_power_factor_microvolt_per_K": {"300 K": 157, "600 K": 145, "900 K": 188}, "gap_of_these_bands_eV": 1.44}, "ground_state": {"method": "r²SCAN", "program": "dft", "energy_above_hull_meV_per_atom": 11, "magnetic_order": "none"}, "notes_on_the_results": {"notes": ["The bands have a gap of 1.44 eV, against a gap of 1.45 eV without spin–orbit coupling.", "Within 0.3 eV of their top, the valence bands have maxima at Γ (one valley), at Γ (one valley, 0.03 eV lower), at a point near k = (0.06, 0.07, 0.02) (one valley, 0.03 eV lower) and at Γ (one valley, 0.12 eV lower). Here k is in the reciprocal axes of the conventional cell. Valleys with a barrier of under 15 meV between them count as one.", "At 900 K and light doping, the undoped crystal's own electrons and holes shrink the second set's values, which then hang on the gap.", "The undoped values hang on the gap, and the coefficient above all on the assumption that electrons and holes have the same relaxation time. At 900 K they hold only for a perfect crystal, since a real one's defects can outnumber so few carriers. At 300 and 600 K the gap is too wide for the sums to give them.", "The highest power factor is sought among the dopings of 10¹⁷ to 10²¹ per cm³ that give the coefficient the carriers' own sign, and leave the Fermi level within 0.5 eV of the gap. At 900 K it is still rising at one of those limits.", "The remaining notes are on the crystal's structure and ground state.", "The crystal lies 11 meV per atom above another structure of this formula, one from the Materials Project in space group I4_1/amd."]}, "run_times": {"this_property": ["r²SCAN+SOC single point with band energies, 3 runs (4 atoms, 196 k-points): from 8 s (bands at 98 k-points) to 13 s (bands at 171 k-points) on 4 vCPUs (AMD EPYC), summing to 34 s.", "BoltzTraP2, band interpolation and Boltzmann transport (4 atoms, 4 bands, 402 irreducible k-points): 8 s on 4 vCPUs (AMD EPYC).", "BoltzTraP2, band interpolation and search for valleys (4 atoms, 4 bands, 402 irreducible k-points): 6 s on 4 vCPUs (AMD EPYC).", "Together these used 3.2 vCPU-minutes."]}}